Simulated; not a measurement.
{"formula": "MgZn3Al", "space_group": "P2_1/m", "property": "plasma frequency and Fermi velocity", "method": {"name": "r²SCAN", "program": "The DFT code and BoltzTraP2 26.3.1", "known_error": "In our tests on 28 metals, its plasma frequencies missed the measured ones by 13% in the median and were mostly too high, most of all in the magnets Fe and FeSn, at 1.7 and 2.6 times the measured."}, "notes": ["BoltzTraP2 interpolated the bands from 2489 irreducible k-points. The sums over the Fermi surface are at 300 K, without spin–orbit coupling. The plasma frequency is Drude's, unscreened. All electrons are taken to have one mean free path λ, which isn't calculated. Correlations that make electrons heavier are left out."], "values": {"plasma_frequency_eV": 6.42, "rms_fermi_velocity_1e5_m_per_s": 10.1, "resistivity_times_mean_free_path_1e-16_ohm_m2": 12.8, "lowest_plasma_frequency_eV": 5.95, "highest_plasma_frequency_eV": 7.08, "resistivity_times_mean_free_path_along_best_axis_1e-16_ohm_m2": 11.3, "resistivity_times_mean_free_path_along_worst_axis_1e-16_ohm_m2": 14.1}, "structure": {"cell": {"a": 5.035, "b": 5.056, "c": 6.402, "beta": 91.84}, "sites": [["Mg", "2e", 0.1266, 0.25, 0.3733], ["Zn", "2e", 0.6341, 0.25, 0.5444], ["Zn", "4f", 0.3597, 0.0014, 0.813], ["Al", "2e", 0.9031, 0.25, 0.8991]], "relaxed_in": "r²SCAN", "starting_structure": "a calculated one from the Alexandria database"}, "ground_state": {"method": "r²SCAN", "program": "dft", "energy_above_hull_meV_per_atom": 68, "magnetic_order": "none"}, "notes_on_the_results": {"notes": ["The plasma frequency is 7.08 eV normal to the ab plane, 6.18 along b and 5.95 along a, with a root mean square of 6.42. On their own k-mesh, these sums have 0.25 states per eV and atom at the Fermi level.", "The resistivity times λ is 11.3 × 10⁻¹⁶ Ω m² normal to the ab plane, 13.2 along b and 14.1 along a, with a harmonic mean of 12.8."]}, "run_times": {"this_property": ["r²SCAN single point with band energies, 7 runs (10 atoms, 294 k-points): from 10 s (bands at 138 k-points) to 39 s (bands at 2,489 k-points) on 16 vCPUs (AMD EPYC), summing to 1.9 min.", "BoltzTraP2, band interpolation and Boltzmann transport, 4 runs (10 atoms, 6 bands): from 13 s (138 irreducible k-points) to 39 s (2,489 irreducible k-points) on 4 vCPUs (AMD EPYC), summing to 81 s.", "Together these used 36 vCPU-minutes."]}}